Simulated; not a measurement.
{"formula": "Bi2Ga2Cr2O9", "space_group": "Pbam", "property": "refractive index and optical absorption", "method": {"name": "r²SCAN+U by independent particles, moved to HSE06's gap, without excitons, local fields, phonons or spin–orbit coupling", "program": "dft", "known_error": "We have no test on magnets, and in our tests on 54 other crystals with direct gaps over 1.2 eV, it missed the refractive index measured below the gap by 3% on average."}, "notes": ["In a magnet one shift for all transitions is crude, and those within an ion's own shell, which colour many such crystals, are missing. If p, d or f levels of Bi form a band edge, spin–orbit coupling mixes them, which can brighten a weak or forbidden transition, though not one that parity forbids, and can shrink the spread between polarisations.", "Spin–orbit coupling, which is left out, narrows the band gap by an estimated 0.13 eV, and may move the onsets by as much.", "The onsets share the error of HSE06's gap. In our tests on 44 magnetic insulators of 3d metals, HSE06 missed the measured gap, mostly an edge of absorption, by 0.7 eV on average, and was usually too wide.", "The remaining notes are on the crystal's structure and ground state.", "In our tests on oxides, the gap in r²SCAN with a U missed measured ones by 0.5 eV on average, and was about as often too wide as too narrow.", "With spin–orbit coupling a gap in r²SCAN+U is usually too narrow, so it needn't be nearer the real one than the gap without.", "r²SCAN+U can choose the wrong magnetic order, or give one to a crystal that really has none."], "caution": "The crystal's structure or ground state is in some doubt; see the notes after the results.", "structure": {"cell": {"a": 7.99, "b": 8.295, "c": 5.909}, "sites": [["Bi", "4g", 0.1746, 0.3301, 0], ["Ga", "4h", 0.1485, 0.6637, 0.5], ["Cr", "4e", 0, 0, 0.2574], ["O", "2d", 0, 0.5, 0.5], ["O", "4g", 0.1468, 0.0708, 0], ["O", "4h", 0.1339, 0.0935, 0.5], ["O", "8i", 0.1302, 0.7935, 0.2435]], "relaxed_in": "r²SCAN+U (U = 1 eV on Cr)", "starting_structure": "a guess, made by putting other elements into another crystal's structure, and relaxing or resizing it with learned potentials"}, "values": {"refractive_index_at_long_wavelengths": 2.09, "electronic_permittivity": 4.36, "refractive_index_at_589_nm": 2.15, "refractive_index_at_589_nm_by_polarisation": {"along a": 2.15, "along b": 2.15, "along c": 2.14}, "birefringence_at_long_wavelengths": 0.009, "birefringence_at_589_nm": 0.011, "abbe_number": 25, "onset_of_direct_absorption_at_1_per_μm_eV": 3.69, "onset_above_band_gap_eV": 0.59, "onset_of_direct_absorption_at_10_per_μm_eV": 4.95, "direct_absorption_at_589_nm_per_μm": 0, "efficiency_of_an_ideal_solar_cell_0.5_μm_thick_by_direct_absorption_percent": 0.6}, "ground_state": {"method": "r²SCAN+U", "program": "dft", "energy_above_hull_meV_per_atom": 0, "magnetic_order": "antiferromagnetic"}, "notes_on_the_results": {"notes": ["Every transition is moved up by 1.05 eV, which makes the least direct gap 3.14 eV, as in HSE06. The band gap in HSE06 is 3.10 eV, and without phonons nothing is absorbed between the two.", "The transition across r²SCAN+U's least direct gap is forbidden or nearly so: its Kane energy 2|p|²/m is under 0.01 eV. The first transition at that point whose mean Kane energy is 1 eV or more lies 1.57 eV higher.", "Direct absorption that is under 1 per μm, but can still matter in a thick piece, begins at the least direct gap of 3.14 eV.", "Some polarisation reaches 1 per μm at 3.62 eV, and at 3.86 eV all of them do, a spread of 0.23 eV. By axis, it is first reached at 3.66 eV along a, 3.62 eV along b and 3.86 eV along c.", "Up to 10 eV, the mean ε₂, smoothed by 0.1 eV, has a peak of 6.9 at 7.3 eV.", "Sunlight (AM1.5G) offers 1.4 mA/cm² above the band gap of 3.10 eV, of which a film 500 nm thick on a mirror, with no reflection at its front, absorbs 0.3. With only the radiative loss of a perfect absorber with that gap, a film's efficiency would be 0.6%.", "The remaining notes are on the crystal's structure and ground state.", "In rougher runs, whose k-points may differ, another magnetic order lies only 2.1 meV per Cr above the one that is given, and has a gap in r²SCAN+U that is about 0.4 eV wider.", "The ground state's band edges weren't searched for again with spin–orbit coupling, so its gap with that may be too wide."]}, "run_times": {"this_property": ["HSE06 single point with band energies (60 atoms, 8 k-points, bands at 5 k-points, spin-polarised): 68 s on 32 vCPUs (AMD EPYC).", "r²SCAN+U single point with independent-particle optics (60 atoms, 64 k-points, 487 bands, k·p interpolation between the k-points, spin-polarised): 5.4 min on 16 vCPUs (AMD EPYC).", "r²SCAN+U single point with independent-particle optics (60 atoms, 64 k-points, 1 k-point for the optics, 123 empty bands, spin-polarised): 1.9 min on 16 vCPUs (AMD EPYC).", "Together these used 2.6 vCPU-hours."]}}